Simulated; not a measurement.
{"formula": "CoGa3", "space_group": "P4_2/mnm", "property": "relaxed structure and ground state", "method": {"name": "r²SCAN+rVV10", "program": "dft", "in_general": "The crystal is relaxed with density functional theory in a plane-wave PAW code, using r²SCAN+rVV10, with spin. That is r²SCAN, a meta-GGA functional, with the nonlocal rVV10 term for dispersion forces. DFT starts from a learned potential's guess (PET-MAD or PET-OMat) where that lies near the starting structure, and from the starting structure too where the guess goes far. A few collinear magnetic orders are tried wherever a moment survives, and the relaxation keeps the starting symmetry unless such an order lowers it. All this is at 0 K, for perfectly ordered crystals, without zero-point energy, spin–orbit coupling or a Hubbard U.", "caveats": ["r²SCAN puts the magnetic metals Cr, Fe and Co too low in energy beside many of their compounds, so one that has been made can seem unstable, most of all where that element is among its competing phases. In our tests, the formation energies of CoSb, Co₂P, Zr₂Co, HfCo₂, FeGe, FeSi and Cr₃Si lay about 0.1 to 0.2 eV per atom above measured ones, but those of Pt's alloys with Cr or Fe (CrPt₃, FePt, FePt₃ and Fe₃Pt) lay about as far below."]}, "notes": ["r²SCAN puts the magnetic metals Cr, Fe and Co too low in energy beside many of their compounds, so one that has been made can seem unstable, most of all where that element is among its competing phases. In our tests, the formation energies of CoSb, Co₂P, Zr₂Co, HfCo₂, FeGe, FeSi and Cr₃Si lay about 0.1 to 0.2 eV per atom above measured ones, but those of Pt's alloys with Cr or Fe (CrPt₃, FePt, FePt₃ and Fe₃Pt) lay about as far below."], "values": {"volume_Å3_per_atom": 15.12, "density_g_per_cm3": 7.36, "formation_energy_eV_per_atom": -0.195, "cohesive_energy_eV_per_atom": 3.72, "band_gap_eV": 0.0, "magnetic_order": "none"}, "structure": {"cell": {"a": 6.162, "c": 6.368}, "sites": [["Co", "4f", 0.1554, 0.1554, 0], ["Ga", "4c", 0, 0.5, 0], ["Ga", "8j", 0.3482, 0.3482, 0.2568]], "relaxed_in": "r²SCAN+rVV10", "starting_structure": "a measured one from the Crystallography Open Database", "before_relaxation": {"space_group": "P4_2/mnm", "cell": {"a": 6.23, "c": 6.431}, "sites": [["Co", "4f", 0.1538, 0.1538, 0], ["Ga", "4c", 0, 0.5, 0], ["Ga", "8j", 0.348, 0.348, 0.2546]]}}, "measured": ["Measured at an unlisted temperature: a = 6.230 Å and c = 6.431 Å (Journal of Solid State Chemistry 164, 100, 2002; COD 1536084). The relaxed volume is 3.1% smaller. In the measured cell, the relaxed fractional coordinates put every atom within 0.02 Å of its measured place."], "notes_on_the_results": {"notes": ["Relaxed CoGa₃: space group P4_2/mnm, 16 atoms in the primitive cell, 15.12 Å³ per atom, 7.36 g/cm³", "Neighbours: Co has 8 Ga (2 at 2.33, 2 at 2.35 and 4 at 2.45 Å) and 1 Co at 2.71 Å. Ga1 has 2 Co at 2.33 Å (180° apart) and 8 Ga (4 at 2.81 and 4 at 2.86 Å). Ga2 has 3 Co (1 at 2.35 and 2 at 2.45 Å) and 5 Ga (1 at 2.65, 2 at 2.81 and 2 at 2.86 Å).", "Formation energy: −0.195 eV per atom, from ferromagnetic fcc Co (space group Fm-3m, lower in r²SCAN+rVV10 than its usual form) and α-Ga (space group Cmce).", "Magnetism: no moments. No lower state came from starting with parallel or opposed spins.", "Band gap (r²SCAN+rVV10): none, as the valence and conduction bands overlap, by at least 0.69 eV. The density of states at the Fermi level, averaged over about 0.1 eV, is 0.20 per eV per atom."]}, "run_times": {"this_calculation": ["r²SCAN+rVV10 single point, 2 runs (16 atoms): 16 s (128 k-points, light settings) and 35 s (36 k-points, spin-polarised) on 4 vCPUs (AMD EPYC).", "r²SCAN+rVV10 single point, 9 runs: from 6 s (16 atoms, 128 k-points, spin-polarised, light settings) to 16 s (32 atoms, 64 k-points, spin-polarised, light settings) on 16 vCPUs (AMD EPYC), summing to 94 s.", "r²SCAN+rVV10 relaxation (16 atoms, 150 k-points, 5 steps): 7 s on 16 vCPUs (AMD EPYC).", "r²SCAN+rVV10 single point with band energies, 3 runs (16 atoms, 192 k-points): from 13 s (bands at 29 k-points) to 41 s (bands at 294 k-points) on 16 vCPUs, summing to 74 s.", "r²SCAN+rVV10 single point with band energies (16 atoms, 192 k-points, bands at 12 k-points): 16 s on 4 vCPUs (AMD EPYC).", "Together these used 51 vCPU-minutes."]}}